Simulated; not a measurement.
{"material": "P-3m1 Ti₂O(10-10) on I4/mmm La₂BiO₂(103)", "family": "joints between two conductors", "design": {"substrate": "La2BiO2", "film": "Ti2O", "fit": 1}, "method": "One abrupt interface between two stoichiometric slabs in vacuum, at 0 K, with the film strained to the substrate. Indices are on the axes of each space group's standard setting. Each crystal was relaxed beforehand in r²SCAN+rVV10 in VASP. The learned potential PET-MAD ranked its faces and endings, and with D3 chose the arrangement, and but for magnetic metals and some other magnets set the film's thinning and inner displacements and each slab's far face, which DFT holds as they are. r²SCAN+rVV10 in our DFT code (PAW, 480 eV, dipole correction) relaxed up to 6 Å on each side of the interface, and the same atoms of each slab alone, for up to three pairs of endings. The values are those of the pair with the highest work of separation less the cost of its two cuts, which is the potential's less what the bare slabs gain in DFT.", "check_against_measurements": {"summary": "The works were compared with published values for 30 pairs. The 6 pairs of solid elements, whose values rest on estimated surface energies, were 0.27 J/m² off (root mean square), but the 24 of a metal on a carbide, nitride or boride, mostly measured as liquid drops and then raised by 28% (the median by which the solid metals' calculated surface energies exceed their liquids' measured surface tensions), were 1.3 J/m² too high on average, and their differences hardly beat predicting none (1.15 against 1.26 J/m²). The work functions of 41 faces, nearly all of elements, were 0.31 eV off, and 0.11 eV too low on average. Works between other compounds, and the distance, are unchecked. About a fifth of the library was added after this comparison: most of its magnets, ordered alloys and semimetals, every crystal of over 24 atoms, and those with Pr, Nd or a noble gas.", "properties": {"work of separation": {"bar": "missed, with an error in a change of 1.18 J/m², against a bar of 0.45 and 1.44 for predicting no change", "least_change_taken_as_resolved": "1.45 J/m²"}, "contact potential": {"bar": "missed, with an error in a change of 0.41 eV, against a bar of 0.30 and 0.82 for predicting no change", "least_change_taken_as_resolved": "0.45 eV"}}}, "warnings": ["Nothing tests how far the two crystals would react in time, or whether this interface could be grown. Other faces, endings or oxygen contents can give very different values."], "substrate": {"formula": "La2BiO2", "space_group": "I4/mmm", "lattice_lengths_A": [4.058, 4.058, 14.129], "face": "(103)", "cells_in_the_ending": 1, "outer_planes_before_relaxing": "O, La₂Bi at 0.8 Å, O at 1.5 Å", "on_the_relaxed_bare_face": "each element's outermost atom lies at a depth of 0.0 Å for O, 0.5 Å for Bi and 0.7 Å for La", "bare_work_function_eV": 3.6}, "film": {"formula": "Ti2O", "space_group": "P-3m1", "lattice_lengths_A": [2.948, 2.948, 4.814], "face": "(10-10)", "cells_in_the_ending": 1, "outer_planes_before_relaxing": "Ti, Ti at 0.9 Å, O at 1.7 Å, Ti at 2.6 Å", "on_the_relaxed_bare_face": "each element's outermost atom lies at a depth of 0.0 Å for Ti and 1.7 Å for O", "note": "The lattice lengths are the unstrained crystal's, and the bare levels the strained film's.", "bare_work_function_eV": 3.75}, "fit": "8 cells of Ti₂O(10-10) on 3 of La₂BiO₂(103), with [1-213] along [3-3-1], in 113.5 Å² and 180 atoms; the film is strained by +3.2% and −3.1% in the plane and +0.5% along its normal", "values": {"work_of_separation_J_per_m2": 2.43, "shortest_distance_across_A": 1.87, "contact_potential_eV": 0.15}, "standard_errors": {}, "definitions": {"work_of_separation_J_per_m2": "The energy to part the interface into two relaxed slabs, with the film still strained.", "shortest_distance_across_A": "The shortest distance between an atom of the substrate and one of the film.", "contact_potential_eV": "The film's work function less the substrate's, on the bare faces that join."}, "search": ["the learned potential PET-MAD, with D3's dispersion, relaxed 32 placings of 2 pairs of endings, and has a work of separation of 2.46 J/m² for this one", "La₂BiO₂ ends, before relaxing and in one cell of its face, in O, La₂Bi at 0.8 Å, O at 1.5 Å", "Ti₂O ends, before relaxing and in one cell of its face, in Ti, Ti at 0.9 Å, O at 1.7 Å, Ti at 2.6 Å"], "other_endings": ["in the same DFT with Ti₂O ending in O, Ti at 0.9 Å, Ti at 1.7 Å, O at 2.6 Å, which ranks 0.89 J/m² behind: contact potential +0.89 eV and work of separation 1.53 J/m², with a bare work function of 4.48 eV for Ti₂O and Ti–O nearest across (its joined cell's furthest atom, of O, moved 0.91 Å)"], "bonding": "shortest distance across 1.87 Å (Ti–O, the film's atom first); contacts within 1.17 times their covalent radii and 0.7 Å of both atoms' shortest: Ti–O 4.4 per nm² at 1.87–2.27 Å, Ti–Bi 5.3 per nm² at 2.71–3.41 Å, Ti–La 7.0 per nm² at 3.43–4.01 Å", "structure": {"cell_A": [[-6.087, -9.325, 0.0], [6.087, -9.325, 0.0], [0.0, 0.0, 38.4]], "symbols": "O La Bi La O O La Bi La O O La Bi La O O La Bi La O O La Bi La O O La Bi La O O La Bi La O O La Bi La O O La Bi La O O La Bi La O O La Bi La O O La Bi La O O Ti Ti O Ti Ti O Ti Ti O Ti Ti O Ti Ti O Ti Ti O Ti Ti O Ti Ti O Ti Ti O Ti Ti O Ti Ti O Ti Ti O Ti Ti O Ti Ti O Ti Ti O Ti Ti O Ti Ti O Ti Ti O Ti Ti O Ti Ti O Ti Ti O Ti Ti O Ti Ti O Ti Ti O Ti Ti O Ti Ti O Ti Ti O Ti Ti O Ti Ti O Ti Ti O Ti Ti O Ti Ti O Ti Ti O Ti Ti O Ti Ti O Ti Ti O Ti Ti O Ti Ti O Ti Ti O Ti Ti", "substrate_atoms": 60, "positions_from_the_learned_potential_A": [[-2.03, -5.55, 7.11], [-2.04, -7.72, 7.98], [4.05, -10.98, 8.18], [-0.01, -4.61, 7.76], [-0.0, -6.81, 8.64], [-2.03, -7.93, 10.25], [-0.0, -0.88, 11.02], [-2.03, -3.84, 10.74], [-0.01, -7.03, 11.08], [4.06, -9.25, 11.79], [0.02, -1.33, 13.33], [0.04, -3.61, 14.03], [-1.99, -6.61, 13.97], [4.06, -9.74, 14.11], [4.08, -12.03, 14.76], [0.09, -4.19, 16.41], [-0.04, -6.5, 16.93], [-1.78, -9.48, 17.16], [-2.03, -3.24, 17.04], [-2.13, -5.56, 17.74], [2.02, -5.55, 7.11], [2.02, -7.72, 7.98], [-4.07, -10.98, 8.18], [-2.03, -13.94, 7.76], [4.05, -6.81, 8.64], [2.03, -7.93, 10.25], [-2.03, -10.21, 11.02], [2.02, -3.84, 10.74], [4.05, -7.03, 11.08], [-4.06, -9.25, 11.79], [-2.05, -10.65, 13.33], [-2.07, -12.93, 14.03], [2.05, -6.63, 14.05], [-4.06, -9.72, 14.12], [-4.06, -11.97, 14.87], [-2.11, -13.51, 16.4], [4.09, -6.5, 16.94], [2.02, -9.47, 17.25], [2.03, -3.11, 17.21], [2.02, -5.93, 18.51], [-0.0, -14.88, 7.11], [-0.01, -17.04, 7.98], [-0.01, -10.98, 8.18], [2.02, -13.94, 7.76], [-4.06, -6.81, 8.64], [-0.0, -17.26, 10.25], [2.02, -10.21, 11.02], [-0.01, -13.16, 10.74], [-4.06, -7.03, 11.08], [-0.0, -9.25, 11.79], [2.03, -10.65, 13.33], [2.03, -12.94, 13.95], [-0.07, -15.93, 13.97], [-0.01, -9.73, 14.11], [-0.02, -12.03, 14.76], [2.03, -13.47, 16.23], [-4.06, -6.5, 16.79], [5.84, -9.48, 17.16], [-0.01, -12.57, 17.04], [0.1, -14.89, 17.74], [0.51, -3.82, 31.29], [2.03, -7.53, 30.62], [0.51, -5.22, 29.86], [2.03, -3.99, 28.95], [0.5, -7.4, 28.06], [-1.02, -5.22, 27.26], [0.5, -4.0, 26.4], [2.03, -7.43, 25.54], [0.49, -5.26, 24.72], [2.03, -4.02, 23.88], [0.52, -7.48, 22.92], [-1.05, -5.27, 22.19], [0.49, -4.03, 21.41], [2.02, -7.58, 20.05], [0.62, -5.27, 19.82], [0.51, -8.48, 31.29], [2.03, -12.19, 30.62], [0.51, -9.88, 29.86], [2.03, -8.65, 28.95], [0.5, -12.06, 28.06], [-1.02, -9.88, 27.26], [0.5, -8.66, 26.4], [2.03, -12.09, 25.54], [0.51, -9.91, 24.69], [2.02, -8.69, 23.8], [0.52, -12.13, 22.99], [-1.02, -9.92, 22.14], [0.54, -8.73, 21.2], [2.03, -12.21, 20.42], [0.39, -9.95, 19.57], [-2.54, -8.48, 31.29], [-1.02, -12.19, 30.62], [-2.53, -9.88, 29.86], [-1.02, -8.65, 28.95], [-2.54, -12.06, 28.06], [-4.06, -9.88, 27.26], [-2.54, -8.66, 26.4], [-1.02, -12.09, 25.54], [-2.53, -9.9, 24.72], [-1.0, -8.68, 23.84], [-2.52, -12.1, 23.05], [-4.06, -9.91, 22.2], [-2.54, -8.69, 21.29], [-1.03, -12.19, 20.52], [-2.62, -9.98, 19.71], [-2.54, -13.14, 31.29], [-1.02, -16.85, 30.62], [-2.53, -14.55, 29.86], [-1.02, -13.31, 28.95], [3.55, -7.4, 28.06], [2.03, -5.22, 27.26], [-2.54, -13.32, 26.4], [-1.02, -16.75, 25.54], [-2.53, -14.58, 24.72], [-1.01, -13.35, 23.87], [3.53, -7.48, 22.93], [2.02, -5.28, 22.22], [-2.53, -13.36, 21.41], [-1.05, -16.82, 20.49], [3.42, -5.27, 19.82], [3.55, -8.48, 31.29], [-1.02, -2.86, 30.62], [3.55, -9.88, 29.86], [5.07, -8.65, 28.95], [3.55, -12.06, 28.06], [2.03, -9.88, 27.26], [3.55, -8.66, 26.4], [-1.02, -2.76, 25.54], [3.54, -9.91, 24.69], [5.05, -8.68, 23.85], [3.53, -12.13, 22.99], [2.02, -9.95, 22.08], [3.51, -8.73, 21.2], [-1.01, -2.86, 20.52], [3.66, -9.95, 19.57], [3.55, -13.14, 31.29], [-1.02, -7.53, 30.62], [-2.53, -5.22, 29.86], [-1.02, -3.99, 28.95], [-2.54, -7.4, 28.06], [2.03, -14.54, 27.26], [-2.54, -4.0, 26.4], [-1.02, -7.43, 25.54], [-2.55, -5.25, 24.71], [-1.03, -4.02, 23.87], [-2.53, -7.46, 23.01], [2.02, -14.59, 22.13], [-2.55, -4.06, 21.26], [-0.99, -7.5, 20.49], [-2.39, -5.35, 19.58], [0.51, -13.14, 31.29], [-4.06, -7.53, 30.62], [0.51, -14.55, 29.86], [2.03, -13.31, 28.95], [0.5, -16.73, 28.06], [-1.02, -14.54, 27.26], [0.5, -13.32, 26.4], [-4.06, -7.43, 25.54], [0.51, -14.57, 24.71], [2.03, -13.35, 23.84], [0.49, -16.79, 23.01], [-0.99, -14.6, 22.19], [0.51, -13.39, 21.26], [-4.06, -7.48, 20.53], [0.35, -14.67, 19.58], [0.51, -17.81, 31.29], [-4.06, -12.19, 30.62], [-5.58, -9.88, 29.86], [-4.06, -8.65, 28.95], [0.5, -2.74, 28.06], [5.07, -9.88, 27.26], [-5.58, -8.66, 26.4], [-4.06, -12.09, 25.54], [-5.59, -9.9, 24.72], [-4.06, -8.67, 23.87], [0.49, -2.78, 23.05], [5.06, -9.92, 22.14], [-5.59, -8.69, 21.29], [-4.06, -12.17, 20.63], [-5.52, -9.99, 19.71]], "relaxed_positions_A": [[-2.03, -5.55, 7.11], [-2.04, -7.72, 7.98], [4.05, -10.98, 8.18], [-0.01, -4.61, 7.76], [-0.0, -6.81, 8.64], [-2.03, -7.93, 10.25], [-0.0, -0.88, 11.02], [-2.03, -3.84, 10.74], [-0.01, -7.03, 11.08], [4.06, -9.25, 11.79], [0.01, -1.35, 13.32], [0.03, -3.63, 14.02], [-2.0, -6.61, 13.97], [4.06, -9.74, 14.12], [4.07, -12.06, 14.76], [0.06, -4.23, 16.41], [-0.07, -6.54, 16.97], [-1.86, -9.53, 17.05], [-2.02, -3.2, 17.06], [-2.13, -5.52, 17.83], [2.02, -5.55, 7.11], [2.02, -7.72, 7.98], [-4.07, -10.98, 8.18], [-2.03, -13.94, 7.76], [4.05, -6.81, 8.64], [2.03, -7.93, 10.25], [-2.03, -10.21, 11.02], [2.02, -3.84, 10.74], [4.05, -7.03, 11.08], [-4.06, -9.25, 11.79], [-2.05, -10.68, 13.32], [-2.06, -12.96, 14.02], [2.02, -6.64, 14.04], [-4.06, -9.74, 14.12], [-4.06, -12.03, 14.86], [-2.09, -13.56, 16.41], [4.13, -6.54, 16.97], [2.02, -9.36, 17.29], [2.03, -3.13, 17.19], [2.02, -5.84, 18.51], [-0.0, -14.88, 7.11], [-0.01, -17.04, 7.98], [-0.01, -10.98, 8.18], [2.02, -13.94, 7.76], [-4.06, -6.81, 8.64], [-0.0, -17.26, 10.25], [2.02, -10.21, 11.02], [-0.01, -13.16, 10.74], [-4.06, -7.03, 11.08], [-0.0, -9.25, 11.79], [2.03, -10.66, 13.34], [2.03, -12.96, 13.95], [-0.03, -15.94, 13.97], [-0.01, -9.74, 14.12], [-0.02, -12.06, 14.76], [2.03, -13.47, 16.25], [-4.06, -6.51, 16.83], [5.91, -9.53, 17.05], [-0.02, -12.53, 17.06], [0.1, -14.85, 17.83], [0.5, -3.78, 31.35], [2.02, -7.49, 30.68], [0.51, -5.18, 29.92], [2.02, -3.95, 29.01], [0.5, -7.36, 28.12], [-1.02, -5.18, 27.31], [0.5, -3.96, 26.45], [2.02, -7.39, 25.59], [0.5, -5.22, 24.76], [2.02, -3.98, 23.93], [0.53, -7.42, 22.97], [-1.03, -5.22, 22.22], [0.5, -3.95, 21.43], [2.02, -7.55, 20.01], [0.63, -5.19, 19.83], [0.5, -8.45, 31.35], [2.02, -12.15, 30.68], [0.51, -9.85, 29.92], [2.02, -8.61, 29.01], [0.5, -12.03, 28.12], [-1.02, -9.84, 27.31], [0.5, -8.62, 26.45], [2.02, -12.05, 25.59], [0.51, -9.87, 24.73], [2.02, -8.65, 23.85], [0.51, -12.07, 23.05], [-1.02, -9.88, 22.17], [0.52, -8.66, 21.28], [2.02, -12.14, 20.48], [0.38, -9.84, 19.6], [-2.54, -8.45, 31.35], [-1.02, -12.15, 30.68], [-2.54, -9.85, 29.92], [-1.02, -8.61, 29.01], [-2.54, -12.03, 28.12], [-4.06, -9.84, 27.31], [-2.54, -8.62, 26.45], [-1.02, -12.05, 25.59], [-2.54, -9.87, 24.76], [-1.0, -8.65, 23.89], [-2.54, -12.07, 23.09], [-4.06, -9.88, 22.21], [-2.55, -8.64, 21.38], [-1.03, -12.13, 20.54], [-2.54, -9.81, 19.66], [-2.54, -13.11, 31.35], [-1.02, -16.82, 30.68], [-2.54, -14.51, 29.92], [-1.02, -13.27, 29.01], [3.54, -7.36, 28.12], [2.02, -5.18, 27.31], [-2.54, -13.28, 26.45], [-1.02, -16.72, 25.59], [-2.54, -14.55, 24.76], [-1.01, -13.31, 23.91], [3.52, -7.42, 22.97], [2.02, -5.22, 22.25], [-2.53, -13.28, 21.43], [-1.03, -16.79, 20.56], [3.42, -5.19, 19.84], [3.55, -8.45, 31.35], [-1.02, -2.83, 30.68], [3.55, -9.85, 29.92], [5.07, -8.61, 29.01], [3.54, -12.03, 28.12], [2.02, -9.84, 27.31], [3.54, -8.62, 26.45], [-1.02, -2.73, 25.59], [3.54, -9.87, 24.73], [5.05, -8.65, 23.89], [3.54, -12.07, 23.05], [2.02, -9.89, 22.1], [3.52, -8.66, 21.28], [-1.01, -2.8, 20.54], [3.67, -9.84, 19.6], [3.55, -13.11, 31.35], [-1.02, -7.49, 30.68], [-2.54, -5.18, 29.92], [-1.02, -3.95, 29.01], [-2.54, -7.36, 28.12], [2.02, -14.5, 27.31], [-2.54, -3.96, 26.45], [-1.02, -7.39, 25.59], [-2.55, -5.21, 24.76], [-1.03, -3.98, 23.91], [-2.53, -7.41, 23.08], [2.02, -14.54, 22.18], [-2.54, -3.98, 21.34], [-1.01, -7.46, 20.56], [-2.45, -5.27, 19.65], [0.5, -13.11, 31.35], [-4.06, -7.49, 30.68], [0.51, -14.51, 29.92], [2.02, -13.27, 29.01], [0.5, -16.69, 28.12], [-1.02, -14.5, 27.31], [0.5, -13.28, 26.45], [-4.06, -7.39, 25.59], [0.51, -14.54, 24.76], [2.02, -13.31, 23.89], [0.49, -16.74, 23.08], [-1.01, -14.54, 22.22], [0.5, -13.3, 21.34], [-4.06, -7.44, 20.6], [0.41, -14.59, 19.65], [0.5, -17.77, 31.35], [-4.06, -12.15, 30.68], [-5.58, -9.85, 29.92], [-4.06, -8.61, 29.01], [0.5, -2.7, 28.12], [5.07, -9.84, 27.31], [-5.59, -8.62, 26.45], [-4.06, -12.05, 25.59], [-5.59, -9.87, 24.76], [-4.06, -8.64, 23.91], [0.5, -2.74, 23.09], [5.07, -9.88, 22.17], [-5.58, -8.64, 21.38], [-4.06, -12.08, 20.61], [-5.59, -9.81, 19.66]], "largest_force_eV_per_A": 0.045}, "run_times": ["structure search with the learned potential PET-MAD and D3 (180 atoms): 245 s on 16 vCPUs (AMD EPYC).", "r²SCAN+rVV10 relaxation of a slab in our DFT code, 5 runs (60 to 180 atoms): 160 to 1,486 s each on 16 vCPUs (Intel Xeon).", "r²SCAN+rVV10 single point of a slab in our DFT code, 2 runs (180 atoms): 433 to 490 s each on 60 vCPUs (Intel Xeon).", "r²SCAN+rVV10 single point of a slab in our DFT code, 3 runs (60 to 120 atoms): 103 to 424 s each on 16 vCPUs (Intel Xeon)."]}